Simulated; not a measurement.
{"formula": "Y3CrAl3Sn2", "space_group": "P-62m", "property": "Mössbauer parameters", "of": {"nucleus": "119Sn"}, "method": {"name": "r²SCAN", "program": "dft", "known_error": "In our tests its isomer shifts missed 27 measured ones by 0.12 mm/s on average, and its splittings were typically a quarter off, and too large for tin(II)."}, "notes": ["The parameters are for atoms at rest. Velocities are for the γ ray of 23.87 keV. The splitting has the sign of eQVzz, for the excited level's tabulated quadrupole moment Q of −132 mb (Stone, IAEA, INDC(NDS)-0833, 2021).", "The hyperfine field rests on the calculated magnetic order, leaves out its orbital and dipolar parts, and isn't given as a value. At Sb in Pd₂MnSb it was 15% too large (Phys. Rev. C 13, OSTI 7362589).", "The isomer shift is against CaSnO₃ or SnO₂, from the density at the nucleus by a straight line that is fitted to the measured shifts of 27 sites. How well it ranks similar crystals hasn't been tested.", "Spin–orbit coupling is left out, which can move the gradients at and beside Sn. In our tests it moved some heavy elements' by next to nothing, and Bi's in Bi₂Se₃ by over half.", "The gradients are those of the magnetic state, whose order, uneven filling of the orbitals or slight distortion can give a site a gradient or an asymmetry that the structure's symmetry forbids.", "The remaining notes are on the crystal's structure and ground state.", "r²SCAN puts the magnetic metals Cr, Fe and Co too low in energy beside many of their compounds, so one that has been made can seem unstable, most of all where that element is among its competing phases.", "r²SCAN can give a metal moments that are too large, or that the real one lacks, and can choose the wrong order."], "values": {"sites": {"Sn": {"isomer_shift_mm_per_s": 1.78, "quadrupole_splitting_mm_per_s": 1.05, "Vzz_1e21_V_per_m2": -12.7, "asymmetry": 0, "Vzz_axis": "along c", "contact_hyperfine_field_T": null}}}, "structure": {"cell": {"a": 7.252, "c": 4.399}, "sites": [["Y", "3f", 0.4002, 0, 0], ["Cr", "1a", 0, 0, 0], ["Al", "3g", 0.7744, 0, 0.5], ["Sn", "2d", "1/3", "2/3", 0.5]], "relaxed_in": "r²SCAN", "starting_structure": "a calculated one from the Alexandria database"}, "ground_state": {"method": "r²SCAN", "program": "dft", "energy_above_hull_meV_per_atom": 55, "magnetic_order": "antiferromagnetic"}, "notes_on_the_results": {"notes": ["At Sn the calculation gives a contact hyperfine field of zero.", "By Löwdin's projections, Sn's valence shell holds 1.25 s and 3.11 p electrons, of which the p orbital along the axis of Vzz holds 1.16 electrons, and the two across it 0.98 each on average. These counts move charge from anions to cations, so they compare only between sites with like neighbours, and to about 0.03 electron. In our tests an imbalance of under 0.2 electron followed the gradient poorly. In a few test crystals an s electron was worth about +3.6 mm/s of shift, and a p electron −0.4."]}, "run_times": {"this_property": ["r²SCAN single point with electric field gradients, 2 runs (18 atoms, spin-polarised): 27 s (294 k-points) and 35 s (648 k-points) on 16 vCPUs (AMD EPYC).", "r²SCAN single point (18 atoms, 294 k-points, spin-polarised): 32 s on 16 vCPUs (AMD EPYC).", "Together these used 25 vCPU-minutes."]}}